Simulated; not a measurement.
{"formula": "BeICl", "space_group": "C2/m", "property": "refractive index and optical absorption", "method": {"name": "r²SCAN+rVV10 by independent particles, moved to HSE06's gap, without excitons, local fields, phonons or spin–orbit coupling", "program": "dft", "known_error": "In our tests on 54 crystals with direct gaps over 1.2 eV, it missed the refractive index measured below the gap by 3% on average, while Abbe numbers were about a quarter too high, and absorption near the edge was often only half the measured."}, "notes": ["Local fields would lower the index and the absorption most for light polarised perpendicular to its chains. If p, d or f levels of I form a band edge, spin–orbit coupling mixes them, which can brighten a weak or forbidden transition, though not one that parity forbids.", "The onsets rest on HSE06's gap, which is too narrow in such halides, and leave out excitons, which lower a real edge and so take back part of that error. In our tests on five, that gap lay from 1.5 eV under the measured edge of absorption to 0.3 above it.", "Coordinates of k are in the reciprocal axes of the conventional cell.", "The remaining notes are on the crystal's structure and ground state.", "The gap of a halide in r²SCAN+rVV10 is typically 25 to 35% too narrow, by our tests."], "caution": "Some of these results are doubtful; see the notes after them.", "values": {"refractive_index_at_long_wavelengths": 1.83, "electronic_permittivity": 3.36, "refractive_index_at_589_nm": 1.87, "refractive_index_at_589_nm_by_polarisation": {"at 30° from a": 1.77, "along b": 1.9, "at 55° from c": 1.92}, "birefringence_at_long_wavelengths": 0.13, "birefringence_at_589_nm": 0.145, "abbe_number": 35, "onset_of_direct_absorption_at_1_per_μm_eV": 6.07, "onset_above_band_gap_eV": 0.28, "onset_of_direct_absorption_at_10_per_μm_eV": 6.38, "direct_absorption_at_589_nm_per_μm": 0, "efficiency_of_an_ideal_solar_cell_0.5_μm_thick_by_direct_absorption_percent": 0.0}, "structure": {"cell": {"a": 12.63, "b": 5.668, "c": 5.299, "beta": 114.78}, "sites": [["Be", "4g", 0, 0.2302, 0], ["I", "4i", 0.3726, 0, 0.6492], ["Cl", "4i", 0.0897, 0, 0.8705]], "relaxed_in": "r²SCAN+rVV10", "starting_structure": "a calculated one from the Open Quantum Materials Database"}, "ground_state": {"method": "r²SCAN+rVV10", "program": "dft", "energy_above_hull_meV_per_atom": 30, "magnetic_order": "none"}, "notes_on_the_results": {"notes": ["Every transition is moved up by 0.62 eV, which makes the least direct gap 6.07 eV, as in HSE06. The band gap in HSE06 is 5.78 eV, and without phonons nothing is absorbed between the two.", "The transition across r²SCAN+rVV10's least direct gap, at a point near k = (0.58, 0.26, 0.14), is weak: its Kane energy 2|p|²/m is 0.38 eV, as a mean over polarisations. The first transition at that point whose mean Kane energy is 1 eV or more lies 0.40 eV higher.", "The polarisations' onsets lie close together: their spread, from where one reaches 1 per μm to where all do, is 0.01 eV.", "Up to 13 eV, the mean ε₂, smoothed by 0.1 eV, has peaks of 6.9 at 7.8 eV and 7.3 at 8.8 eV.", "Spin–orbit coupling, which is left out, narrows the least direct gap by 0.23 eV, and may move the onsets by as much."]}, "run_times": {"this_property": ["HSE06 single point with band energies (6 atoms, 32 k-points, bands at 8 k-points): 19 s on 16 vCPUs (Intel Xeon).", "r²SCAN+rVV10 single point with independent-particle optics (6 atoms, 96 k-points, 48-point k-mesh for the optics, 58 bands, k·p interpolation between the k-points): 70 s on 4 vCPUs (Intel Xeon).", "r²SCAN+rVV10 single point with independent-particle optics (6 atoms, 96 k-points, 1 k-point for the optics, 18 empty bands): 40 s on 4 vCPUs (Intel Xeon).", "Together these used 12 vCPU-minutes."]}}